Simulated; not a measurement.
{"formula": "AgCu(SO4)2", "space_group": "R-3", "property": "relaxed structure and formation energy", "method": {"name": "r²SCAN", "program": "dft", "known_error": "On oxides and halides in our tests, it missed measured formation enthalpies by 0.07 eV per atom and volumes by 1% on average. Its competing phases and elements may have used any of our builds. Put on one zero, their energies agreed within 0.13 meV per atom in nine of ten, but about one magnetic run in fifty ended in another state."}, "notes": ["A learned potential took the relaxation's first steps, and DFT finished it. No distortion of lower symmetry was looked for, except any that an order of spins or orbitals brings, so the crystal may be unstable against one.", "The hull is built from a list of measured and predicted phases of these elements, in the same method. Most of those were relaxed by a learned potential and then loosely by DFT, which in a few left the potential's cell as it was.", "In our tests the cohesive energies of 22 transition metals missed by 0.4 eV per atom on average, and a compound carries its elements' errors in proportion.", "A label such as O1 counts that element's sites, in the structure's order.", "The formation energy is relative to fcc Ag, fcc Cu, orthorhombic S₈ and O₂ molecules.", "Our list of phases has no other structure of this formula, so none was compared.", "r²SCAN binds monovalent Cu in oxides too weakly against divalent Cu and the metal, by about 0.1 eV for each Cu atom in our test against measurement. So it makes Cu₂O unstable against CuO and Cu, though the real one is stable.", "r²SCAN can choose the wrong magnetic order, or give one to a crystal that really has none."], "caution": "Some of these results are doubtful; see the notes after them.", "values": {"formation_energy_eV_per_atom": -1.075, "energy_above_hull_meV_per_atom": 41, "cohesive_energy_eV_per_atom": 4.02, "band_gap_eV": 0.49, "gap_is_direct": false, "least_direct_gap_eV": 0.54, "density_g_per_cm3": 4.4, "volume_Å3_per_atom": 11.43, "magnetic_order": "ferromagnetic", "kind_of_order_is_decided_in_this_method": false, "net_moment_μB_per_formula_unit": 2.0, "dimensions_of_bonding": 3, "is_polar": false, "nearest_neighbours_Å": {"S–O": 1.46, "Cu–O": 1.98, "Ag–O": 2.74}, "neighbours": {"Ag": "12 O (6 at 2.74 and 6 at 2.97 Å) [distorted AgO₁₂ cuboctahedron]", "Cu": "6 O at 1.98 Å [CuO₆ octahedron]", "S": "4 O (1 at 1.46 and 3 at 1.49 Å)", "O1": "1 S at 1.46 Å and 3 Ag at 2.74 Å", "O2": "1 S at 1.49 Å, 1 Cu at 1.98 Å (S–O–Cu 132°) and 1 Ag at 2.97 Å"}, "lowest_mixture_of_other_formulas": [{"formula": "CuSO4", "space_group": "Pnma", "share_of_atoms": 0.5, "formation_energy_eV_per_atom": -1.219, "structure_is_from": "the Materials Project"}, {"formula": "AgSO4", "space_group": "C2/c", "share_of_atoms": 0.5, "formation_energy_eV_per_atom": -1.013, "structure_is_from": "the Materials Project"}], "energy_above_that_mixture_meV_per_atom": 41}, "structure": {"cell": {"a": 4.656, "c": 21.905}, "sites": [["Ag", "3a", 0, 0, 0], ["Cu", "3b", 0, 0, 0.5], ["S", "6c", 0, 0, 0.2435], ["O", "6c", 0, 0, 0.3103], ["O", "18f", 0.0159, 0.3099, 0.2216]], "relaxed_in": "r²SCAN", "before_relaxation": {"source": "a calculated one from the Alexandria database", "space_group": "R-3", "cell": {"a": 4.726, "c": 23.008}, "sites": [["Ag", "3a", 0, 0, 0], ["Cu", "3b", 0, 0, 0.5], ["S", "6c", 0, 0, 0.2415], ["O", "6c", 0, 0, 0.306], ["O", "18f", 0.0175, 0.3084, 0.2209]]}}, "notes_on_the_results": {"notes": ["Another state ties with parallel spins, which are shown by convention.", "Through its 12 O, Ag shares edges with 6 Ag and 6 S, and corners with 6 Cu. Through its 6 O, Cu shares corners with 6 Ag and 6 S. Through its 4 O, S shares edges with 3 Ag, and corners with 3 Cu.", "The magnetic order is undecided, since the lowest states are too close to rank with confidence.", "The gap depends on the order: in r²SCAN and on the same k-points, another state, with opposed spins and no net moment, has a gap that is 0.13 eV wider.", "The band gap is indirect, from the zone-boundary point k = (0, 0, 1.5) to the zone-boundary point k = (0.5, 0, 0.5). Both edges of the gap belong to the minority spin. The least direct gap within one spin lies at the zone-boundary point k = (0.5, 0, 0.5). Here k is in the reciprocal axes of the conventional cell.", "Without a U, the gap in r²SCAN of a compound with moments on an open d shell can be several times too narrow."]}, "run_times": {"relaxation_and_ground_state": ["The learned potential PET-MAD, first guess at the structure, which DFT may not use (12 atoms): 15 s on 4 vCPUs (AMD EPYC).", "r²SCAN single point, 5 runs (12 atoms): from 7 s (81 k-points, light settings) to 13 s (108 k-points, spin-polarised, light settings) on 4 vCPUs (AMD EPYC), summing to 51 s.", "r²SCAN single point, 6 runs (spin-polarised): from 6 s (12 atoms, 256 k-points) to 33 s (48 atoms, 64 k-points, light settings) on 16 vCPUs (AMD EPYC), summing to 77 s.", "r²SCAN relaxation, 3 runs (spin-polarised): from 9 s (12 atoms, 256 k-points, 2 steps) to 17 s (24 atoms, 128 k-points, 2 steps) on 16 vCPUs (AMD EPYC), summing to 41 s.", "r²SCAN single point with band energies, 2 runs (12 atoms, 256 k-points, spin-polarised): 9 s (bands at 25 k-points) and 15 s (bands at 148 k-points) on 16 vCPUs (AMD EPYC).", "Together these used 42 vCPU-minutes."]}}